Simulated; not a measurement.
{"formula": "Sr2YCu2CrO8", "space_group": "P4/mmm", "property": "magnetic ground state among collinear orders", "method": {"name": "r²SCAN+U (U = 1 eV on Cr)", "program": "dft", "known_error": "On oxides and halides with a U in our tests, it told rightly whether a magnet has a net moment or is an antiferromagnet in 158 of 184, missed measured ordered moments by 0.3 μB on average, and gave an order to 10 of 11 that really have none. Its competing phases and elements may have used any of our builds. Put on one zero, their energies agreed within 0.13 meV per atom in nine of ten, but about one magnetic run in fifty ended in another state."}, "notes": ["The moments are spins alone, and a site's is that within a sphere whose radius is about 0.4 of its atom's shortest bond.", "A label such as O2 counts that element's sites, in the structure's order.", "r²SCAN binds monovalent Cu in oxides too weakly against divalent Cu and the metal, by about 0.1 eV for each Cu atom in our test against measurement. So it makes Cu₂O unstable against CuO and Cu, though the real one is stable."], "caution": "Some of these results are doubtful; see the notes after them.", "values": {"magnetic_order": "antiferromagnetic", "kind_of_order_is_decided_in_this_method": true, "net_moment_μB_per_formula_unit": 0.0, "site_moments_μB": {"Cu": [0.42, -0.42], "Cr": [1.12, -1.12], "O2": [0.09, -0.09]}, "list_of_orders": [{"order": "the ground state's order (spins opposed in all of the Cu–Cu pairs at 3.33 Å, all at 3.81 Å, all of the Cr–Cr pairs at 3.81 Å and all of the Cr–Cu pairs at 3.95 Å)", "energy_meV_per_magnetic_atom": -59}, {"order": "spins opposed in all of the Cu–Cu pairs at 3.33 Å, all at 3.81 Å, all of the Cr–Cr pairs at 3.81 Å and none of the Cr–Cu pairs at 3.95 Å", "energy_meV_per_magnetic_atom": -53}, {"order": "spins opposed in none of the Cu–Cu pairs at 3.33 Å, all at 3.81 Å, all of the Cr–Cr pairs at 3.81 Å and all of the Cr–Cu pairs at 3.95 Å", "energy_meV_per_magnetic_atom": -49}, {"order": "parallel spins (0.2 μB on Cu)", "energy_meV_per_magnetic_atom": 0}]}, "structure": {"cell": {"a": 3.826, "c": 11.116}, "sites": [["Sr", "2g", 0, 0, 0.3263], ["Y", "1a", 0, 0, 0], ["Cu", "2h", 0.5, 0.5, 0.1463], ["Cr", "1d", 0.5, 0.5, 0.5], ["O", "2e", 0, 0.5, 0.5], ["O", "2h", 0.5, 0.5, 0.3391], ["O", "4i", 0, 0.5, 0.1289]], "relaxed_in": "r²SCAN+U (U = 1 eV on Cr)", "starting_structure": "a calculated one from the Alexandria database"}, "ground_state": {"method": "r²SCAN+U", "program": "dft", "energy_above_hull_meV_per_atom": 64}, "notes_on_the_results": {"notes": ["By their coarse meshes of k-points, the list's energies can be several meV off.", "Spins are opposed in all of the Cr–Cr pairs at 3.83 Å and in none at 5.41 Å. The spins form alternating (111) layers, 2.6 Å apart. The pairs that O bridges at over 140° are Cr–O–Cr at 3.83 Å (180°), all opposed; Cu–O–Cu at 3.83 Å (169°), all opposed; and Cr–O–Cu at 3.93 Å (180°), all opposed.", "This is the lowest state found from 19 collinear starts. The list's distances and energies, per Cr, are from rougher runs with fewer k-points, on the structure relaxed from parallel spins. With the two compared states relaxed and with the full k-points, this state lies 75 meV per Cr below parallel spins. The list leaves out further states, from −42 up.", "The electrons with a U may settle in several states, and this is the lowest that a search found in this cell. A run that starts from free atoms' orbitals, with high parallel spins, ends instead in another metallic state. That lies 4 meV per atom above the lowest state that a search of the orbitals finds, with both on a starting guess that a learned potential had relaxed and DFT hadn't.", "The crystal comes out as a metal with its U, which suits insulators: a U favours moments, and an order of charges or orbitals that would open a gap can be missed."]}}